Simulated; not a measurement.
{"formula": "Sr2CrN3", "space_group": "P-1", "property": "point defect", "of": {"defect": "C on N's site", "site": ["N", "2i", 0.3089, 0.9163, 0.4923]}, "method": {"name": "HSE06 supercell at one k-point, with the atoms held where r²SCAN left them after a search in PBEsol, and corrected for its size", "program": "VASP 6.6.1, with our DFT code for the band gap and the permittivities, and pydefect 0.10.1 for the correction", "known_error": "Only two deep acceptors' levels were checked, which were 0.06 and 0.13 eV deeper than measured."}, "notes": ["Only the nearest neighbours are listed, so longer bonds may be left out."], "caution": "Some of these results are doubtful; see the notes after them.", "structure": {"cell": {"a": 5.716, "b": 5.952, "c": 6.644, "alpha": 72.94, "beta": 67.99, "gamma": 64.38}, "sites": [["Sr", "2i", 0.0839, 0.1851, 0.1699], ["Sr", "2i", 0.3416, 0.557, 0.3032], ["Cr", "2i", 0.3617, 0.0575, 0.6819], ["N", "2i", 0.1327, 0.3542, 0.7372], ["N", "2i", 0.3089, 0.9163, 0.4923], ["N", "2i", 0.4003, 0.8377, 0.909]], "relaxed_in": "r²SCAN", "starting_structure": "a measured one from the Crystallography Open Database"}, "values": {"host_band_gap_eV": 1.95, "stable_charges": null, "transition_levels": [{"charges": "+1/0", "above_valence_band_eV": null, "below_conduction_band_eV": null}, {"charges": "0/-1", "above_valence_band_eV": null, "below_conduction_band_eV": null}]}, "ground_state": {"method": "r²SCAN", "program": "our DFT code", "energy_above_hull_meV_per_atom": 0, "magnetic_order": "none"}, "notes_on_the_results": {"notes": ["Charges from +1 to −1 were calculated, in a supercell of 60 atoms whose images lie 9.5 Å apart. There, at one mean-value k-point, away from Γ, VASP relaxed eight defect structures with PBEsol, and then, with r²SCAN, the best at each charge that the defect held. A relaxation stops, often at its first step in the second functional, once it is predicted to gain under 4 meV more in the first or 8 meV in the second, and that gain is counted. One that runs out of steps may have up to 50 meV left. The size correction (after Kumagai and Oba) uses a static permittivity of 14.7 to 16.5 by axis. Of three sites it is on the one that is lowest at a charge of −1, by 0.26 and 0.37 eV in PBEsol. Its other charges were started only there, and on another site its levels may differ.", "VASP then ran HSE06 on four of the defect's structures and on the perfect cell, with the atoms held. Those are the states that were stable in r²SCAN or might become so, and the hybrid hasn't tested any other charge. The valence-band top is the perfect cell's highest level, moved by r²SCAN's step from its k-point to the true top, and the gap of 2.0 eV is HSE06's by our DFT code.", "In a hybrid, at least one of this crystal's defects came out stable throughout the gap with its spin spread over many atoms. So the host's own atoms probably take moments in any cell that has spin, which then lies far too low beside those that were run without it. No charge or level here is settled.", "As the Fermi level rises through the gap, the defect's charge seems to go from +1 to 0, then −1. (+1/0) isn't settled, and came out 0.11 eV above the valence-band top and 1.85 eV below the conduction-band bottom. (0/−1) isn't settled, and came out 1.30 eV above the valence-band top and 0.66 eV below the conduction-band bottom.", "Counting from the valence-band top, the study from r²SCAN's energies, in the same gap, has (+1/0) at 0.47 eV; (0/−1) at 1.34 eV.", "At a charge of −1, it has 2 Cr at 1.89 Å, where N had 2 Cr at 1.86 Å. At a charge of 0, with one unpaired electron and 77% of the atoms' spin on two Cr, it has 2 Cr at 1.86 Å, where N had 2 Cr at 1.86 Å. At a charge of +1, it has 2 Cr at 1.84 Å, where N had 2 Cr at 1.86 Å.", "At a charge of +1, HSE06 leaves a force of 1.1 eV/Å, net of any in the perfect cell, on an atom, so that state might gain up to some tenths of an eV by relaxing.", "The remaining notes are on the crystal's structure and ground state.", "At its size, the gap in r²SCAN is typically 20 to 40% too narrow, by our tests, and can be under half the real one."]}, "run_times": {"this_property": ["Our DFT code, r²SCAN single point (12 atoms, 48 k-points): 9 s on 4 vCPUs (AMD EPYC).", "Our DFT code, HSE06 single point with band energies (12 atoms, 100 k-points, bands at 6 k-points): 2.6 min on 16 vCPUs (AMD EPYC).", "Our DFT code, r²SCAN single point with band energies (12 atoms, 100 k-points, bands at 4 k-points): 16 s on 4 vCPUs (AMD EPYC).", "Our DFT code, r²SCAN DFPT Γ-point phonons, permittivity and Born charges with their ground state (12 atoms, 120 k-points, further k-points of its own for the field's response): 59 s on 16 vCPUs (AMD EPYC).", "pydefect, finite-size charge corrections, 27 runs: 2 to 5 s each on 4 vCPUs, summing to 65 s.", "Its runs, timed or not, include those on the perfect crystal, and the semilocal search for the defect's structures."]}}